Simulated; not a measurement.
{"formula": "AuTaF6", "space_group": "R-3", "property": "spin–orbit splittings at the band edges", "method": {"name": "r²SCAN with spin–orbit coupling", "program": "dft", "known_error": "In our tests on 11 semiconductors with no atom heavier than tellurium, r²SCAN's split-off energies were typically 5% under the measured ones (in Carrier and Wei, arXiv:cond-mat/0403409), while its gaps are usually too narrow, and its spin splittings have had only one test against measurement (Sakano et al., arXiv:1205.3005)."}, "notes": ["The bands, and so the gap, were made self-consistent with spin–orbit coupling, with no atom moved.", "The crystal has an inversion, which with time reversal keeps every level twofold, so no band's spins are split.", "Coordinates of k are in the reciprocal axes of the conventional cell.", "The remaining notes are on the crystal's structure and ground state.", "In our tests on compounds of Rh, Ir, Pd, Pt or Au with oxygen or a halogen, the gap in r²SCAN was typically 30 to 50% narrower than HSE06's, which may itself be too wide.", "With spin–orbit coupling a gap in r²SCAN is usually too narrow, so it needn't be nearer the real one than the gap without."], "caution": "The crystal's structure or ground state is in some doubt; see the notes after the results.", "values": {"r²SCAN_gap_without_the_coupling_eV": 2.19, "r²SCAN_gap_with_the_coupling_eV": 1.8, "valence_top_at": "zone-boundary point k = (0, 0, 1.5)", "conduction_bottom_at": "Γ", "valence_spin_splitting_meV": 0, "valence_spin_splitting_coefficient_α_eV_Å": 0, "conduction_spin_splitting_meV": 0, "conduction_spin_splitting_coefficient_α_eV_Å": 0}, "structure": {"cell": {"a": 5.107, "c": 17.335}, "sites": [["Au", "3a", 0, 0, 0], ["Ta", "3b", 0, 0, 0.5], ["F", "18f", 0.0084, 0.3076, 0.5644]], "relaxed_in": "r²SCAN", "starting_structure": "a calculated one from the Alexandria database"}, "ground_state": {"method": "r²SCAN", "program": "dft", "energy_above_hull_meV_per_atom": 104, "magnetic_order": "none"}, "notes_on_the_results": {"notes": ["Without the coupling, neither edge is a threefold level that lies clear of the other bands, so no split-off energy is given.", "The remaining notes are on the crystal's structure and ground state.", "Another structure of this formula, one built by analogy with a form of AgTaF₆, in space group P4_2/mcm, lies 6 meV per atom below the crystal."]}, "run_times": {"this_property": ["r²SCAN+SOC single point with band energies (8 atoms, 81 k-points, with a search for the band edges over many further k-points): 11 s on 16 vCPUs (AMD EPYC)."]}}